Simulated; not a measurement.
{"formula": "BiInSnO6", "space_group": "P4_2nm", "property": "spin–orbit splittings at the band edges", "method": {"name": "r²SCAN with spin–orbit coupling", "program": "dft", "known_error": "In our tests on 11 semiconductors with no atom heavier than tellurium, r²SCAN's split-off energies were typically 5% under the measured ones (in Carrier and Wei, arXiv:cond-mat/0403409), while its gaps are usually too narrow, and its spin splittings have had only one test against measurement (Sakano et al., arXiv:1205.3005)."}, "notes": ["The bands, and so the gap, were made self-consistent with spin–orbit coupling, with no atom moved.", "The remaining notes are on the crystal's structure and ground state.", "The gap of an oxide of Zn, Cd, In or tetravalent Sn in r²SCAN is often half the real one."], "structure": {"cell": {"a": 4.859, "c": 9.838}, "sites": [["Bi", "2a", 0, 0, 0], ["In", "2a", 0, 0, 0.3329], ["Sn", "2a", 0, 0, 0.666], ["O", "4c", 0.1889, 0.1889, 0.8306], ["O", "4c", 0.1939, 0.1939, 0.5055], ["O", "4c", 0.1991, 0.1991, 0.1628]], "relaxed_in": "r²SCAN", "starting_structure": "a calculated one from the Alexandria database"}, "values": {"r²SCAN_gap_without_the_coupling_eV": 0.31, "r²SCAN_gap_with_the_coupling_eV": 0.34, "valence_top_at": "Γ", "conduction_bottom_at": "Γ", "valence_spin_splitting_meV": 0, "valence_spin_splitting_coefficient_α_eV_Å": "under 0.05", "conduction_spin_splitting_meV": 0, "conduction_spin_splitting_coefficient_α_eV_Å": "under 0.05"}, "ground_state": {"method": "r²SCAN", "program": "dft", "energy_above_hull_meV_per_atom": 26, "magnetic_order": "none"}, "notes_on_the_results": {"notes": ["Without the coupling, neither edge is a threefold level that lies clear of the other bands, so no split-off energy is given.", "Spins at the valence edge: the band's two branches lie within 1 meV of each other. Near Γ they have no splitting that is linear in k, or one with a coefficient under 0.05 eV Å.", "Spins at the conduction edge: the band's two branches lie within 1 meV of each other. Near Γ they have no splitting that is linear in k, or one with a coefficient under 0.05 eV Å."]}, "run_times": {"this_property": ["r²SCAN+SOC single point with band energies (18 atoms, 64 k-points, with a search for the band edges over many further k-points): 63 s on 16 vCPUs (AMD EPYC)."]}}